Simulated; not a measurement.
{"formula": "GeSb2Te4", "space_group": "Pbam", "property": "electronic permittivity and Born charges", "method": {"name": "HSE06 perturbation theory, with the ions held, on the structure from r²SCAN+rVV10", "program": "dft", "known_error": "In our tests of HSE06 on 19 crystals without moments, the electronic permittivity was typically 2% from the measured one, and at worst 35% too low."}, "notes": ["The structure's stability wasn't tested in HSE06.", "The values leave out spin–orbit coupling.", "The remaining notes are on the crystal's structure and ground state.", "Without spin–orbit coupling, a narrow gap in r²SCAN+rVV10 of a compound of Sb, Te, Hg or Tl can be too wide as well as too narrow."], "caution": "Some of these results are doubtful; see the notes after them.", "values": {"electronic_permittivity": null, "refractive_index": null, "principal_refractive_indices": null, "birefringence": null, "reflectance_below_the_gap": null, "electronic_polarisability_Å3_per_formula_unit": null, "electronic_permittivity_tensor": null, "born_charges_e": null}, "structure": {"cell": {"a": 8.022, "b": 14.026, "c": 4.152}, "sites": [["Ge", "2a", 0, 0, 0], ["Sb", "4h", 0.1686, 0.3593, 0.5], ["Te", "4g", 0.1021, 0.8003, 0], ["Te", "4h", 0.2444, 0.0512, 0.5]], "relaxed_in": "r²SCAN+rVV10", "starting_structure": "a calculated one from the Alexandria database"}, "ground_state": {"method": "r²SCAN+rVV10", "program": "dft", "energy_above_hull_meV_per_atom": 83, "magnetic_order": "none"}, "notes_on_the_results": {"notes": ["The numbers that follow are only as calculated, and are too unsure to count as results. The response to a field didn't converge with the k-points of our usual mesh, and no finer one was run.", "Electronic permittivity ε∞, with the ions held: 14.16 along a, 11.37 along b and 13.68 along c, with a mean of 13.07. Well below the gap and above the vibrations, the mean gives a refractive index of 3.615, and the birefringence is 0.390.", "Born charges in e, as means over directions: Ge +3.10 (principal values +2.00, +2.91 and +4.39), Sb +2.42 (principal values +1.65, +2.20 and +3.40), Te1 −1.61, Te2 −2.36 (principal values −3.05, −2.26 and −1.77).", "Where the gap without exact exchange is narrow or closed, as it is here, HSE06's electronic permittivity can be far off.", "The remaining notes are on the crystal's structure and ground state.", "Another structure of this formula, one from Alexandria in space group R-3m, whose strongest bonds, judged by their lengths, form layers, lies 75 meV per atom below the crystal."]}, "run_times": {"this_property": ["HSE06 single point (14 atoms, 16 k-points): 27 s on 16 vCPUs (AMD EPYC).", "HSE06 DFPT permittivity and Born charges with their ground state (14 atoms, 16 k-points): 21 min on 32 vCPUs (AMD EPYC).", "Together these used 11 vCPU-hours."]}}